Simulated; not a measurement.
{"formula": "HfAu4", "space_group": "Pnma", "property": "orbital make-up of the electronic states", "method": {"name": "r²SCAN, with Löwdin's projections of the states", "program": "our DFT code", "known_error": "In our tests on 61 crystals, our DFT code and VASP agreed within 0.05 eV on a centre and 1 point on a share nine times in ten, but another choice of orbitals often changes a share by 10 to 60% of itself, and typically moves a centre by 0.1 eV, or by 0.3 for an early metal's d and 0.7 for a metal's p."}, "notes": ["Our DFT code projects the states on free atoms' orbitals, made orthogonal by Löwdin's method, and our own script averages over energy, so counts and shares are approximate.", "A shell's centre is the mean energy of the middle 80% of its filled states, over all its element's atoms, and its marks are the means around their 10% and 90% points. Its count includes its share of the bonds, so a formally empty shell has one too.", "Energies are from the Fermi level, and states are counted down to −12 eV, or −17 for Hf 5d. A shell may have gaps between its marks, so its centre is a mean and needn't be a level. Weight in a distant band can pull a mark far out, and the centre too.", "Densities of states are of both spins, and are converged to about 5%, except beside narrow peaks and in dips. Those at the Fermi level are averaged over about 0.1 eV, so beside a steep edge they take in its tail.", "These states are calculated without spin–orbit coupling, which would split Au 5d and Hf 5d."], "caution": "Some of these results are doubtful; see the notes after them.", "values": {"filled_shells": {"Hf 5d": {"electrons_per_atom": 3.2, "centre_eV": -3.35, "lower_mark_eV": -7.0, "upper_mark_eV": -0.5}, "Au 5d": {"electrons_per_atom": 9.6, "centre_eV": -5.02, "lower_mark_eV": -6.8, "upper_mark_eV": -3.1}}, "states_at_the_fermi_level_per_eV_per_atom": 0.31, "mean_states_per_eV_per_atom_in_ranges_from_the_fermi_level": {"−1.5 to 0 eV": 0.35, "−0.3 to 0 eV": 0.29, "0 to 0.3 eV": 0.28, "0 to 1.5 eV": 0.36}, "shares_at_the_fermi_level_percent": {"Hf 5d": 43, "Au 5d": 17, "the rest": 40}, "states_at_the_fermi_level_per_eV_per_atom_of_its_element": {"Hf 5d": 0.67, "Au 5d": 0.067}}, "structure": {"cell": {"a": 5.06, "b": 4.896, "c": 14.4}, "sites": [["Hf", "4c", 0.1554, 0.25, 0.0987], ["Au", "4c", 0.1573, 0.25, 0.9003], ["Au", "4c", 0.1563, 0.25, 0.2983], ["Au", "4c", 0.1604, 0.25, 0.4988], ["Au", "4c", 0.1757, 0.25, 0.6956]], "relaxed_in": "r²SCAN", "starting_structure": "a calculated one from the Open Quantum Materials Database"}, "ground_state": {"method": "r²SCAN", "program": "our DFT code", "energy_above_hull_meV_per_atom": 0, "magnetic_order": "none"}, "notes_on_the_results": {"notes": ["Within 1.5 eV of the Fermi level the density of states, per eV and atom and averaged over about 0.1 eV, is highest (0.69) at the upper end of that range. Within 1.5 eV of the Fermi level it is lowest (0.24) at +0.25 eV.", "The rest of the states lies in shells that aren't named, such as most elements' outer s, or in no orbital, as between the atoms. At the Fermi level it is so large that the named shells are a poor description. Most metals' empty p shells aren't projected on, so their neighbours' counts and shares take in part of that weight."]}, "run_times": {"this_property": ["Our DFT code, r²SCAN single point with density of states (20 atoms, 147 k-points, 910-point k-mesh for the density of states): 89 s on 16 vCPUs (AMD EPYC)."]}}